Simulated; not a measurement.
{"title": "A matched pair for the selective deposition of Mo: Mo(PhEt)₂, with Hacac as the inhibitor, on TiN(100) and on SiO₂", "precursor": "Mo(PhEt)₂ [bis(ethylbenzene)molybdenum]", "inhibitor": "Hacac [acetylacetone (enol)]", "co-reactant": "H₂ [hydrogen]", "series": ["Selective deposition: each precursor, after Hacac [acetylacetone (enol)], on two surfaces. The first is bare TiN(100), and the second is amorphous SiO₂ with 4.1 OH per nm²", "Selective deposition: Mo(PhEt)₂ [bis(ethylbenzene)molybdenum], after each inhibitor, on two surfaces. The first is bare TiN(100), and the second is amorphous SiO₂ with 4.1 OH per nm²"], "method": "Plane-wave PAW DFT, on periodic slabs. Learned potentials quenched any glass and proposed the poses and paths, and r²SCAN+rVV10 refined the lowest, so it gives the structures, bond lengths and charges. The other functionals' energies are single points on those structures, with hybrids only where the slab has a gap. A lower pose or path may exist, and only a few sorts of first reaction were searched. On a layer those were up to three sorts at what is left of the surface, and one attack on the inhibitor.", "known_errors": "Such calculations failed our test of whether they predict a measured selectivity. A kinetic rule, which we fixed beforehand, turned their energies into a call of growth on one surface, on the other, or with no selectivity. It was right for 22 of 50 published cases (44%), where always saying “no selectivity” is right for 25. Of the 25 selective cases it got 6 and had 3 backwards, and it called 9 of the other 25 selective. Where all the functionals agreed it was right for 19 of 38. On 24 further cases it got 11, as does that same guess. This tests the slabs, the energies and that rule together, and says nothing of any one energy's accuracy. The simpler comparisons of rates that are given here weren't tested themselves, and neither they nor the methods' agreement should be read as a forecast of whether or where a film grows. Each surface is one small, ideal patch, which is taken to stay as it is. A rate is that of the most reactive site that was found, however scarce, so a face with few such sites can seem as reactive as one with many. Steps, grain boundaries, dirt, later reactions, the precursor's decomposition in the gas and the growth of nuclei are left out, so a ratio of first steps' rates isn't a film's selectivity. This method's transition states missed our check against measurements: r²SCAN+rVV10 put 18 of 19, mostly of small molecules on silicon and metals, lower against the gas than experiments do, and was off by 0.38 eV on average (76% of their mean size, or 3.7 decades in a rate at 250 °C), and rev-vdW-DF2 by 0.30 eV (59%). A second check judged r²SCAN+rVV10's mean errors by pass marks that we fixed beforehand. Its measurements are mostly of small molecules, and its desorptions mostly of weakly bound ones, near 200 K. The 55 free-energy barriers to desorption from metals were 22% off, mostly too high, which passes, but is no better than guessing one value for all (rev-vdW-DF2 was 30% off, mostly too low, and misses). Without Au and Ag r²SCAN+rVV10's error is 32%, which would miss. The 31 on bare oxides and graphite were 18% off, which passes (rev-vdW-DF2 was 29% off, and misses). The 20 prefactors of desorption were 1.5 decades off, mostly too high, which only just passes, but is no better than guessing one value for all. The 16 free-energy barriers to a first reaction on metals were 26% off, mostly too low, which misses (rev-vdW-DF2 was 26% off, mostly too low, and misses). The 14 free-energy barriers to a layer's decomposition on metals were 51% off, mostly too high, which misses, and is no better than guessing one value for all (rev-vdW-DF2 was 50% off, and misses). The worst was four times too high, in a perfect layer that left its fragments no free site, and 3 more layers gave no value. The 10 chances that a precursor reacts at a collision were 4.2 decades off, too high in 8, which misses, and is no better than guessing one value for all (rev-vdW-DF2 was 4.0 decades off, too high in 8, and misses). About half of those references are our estimates from the dose that saturates a face, whereas the calculation is for its best site. The 12 chances that H₂ or CH₄ reacts at a collision with a metal were 1.6 decades off, too high in 12, which passes (rev-vdW-DF2 was 1.0 decades off, too high in 10, and passes). The 43 full layers' densities were 27% off, which misses. On metals the outcome was right for 42 of 43 molecules that react on heating, and 18 of 27 that leave whole, which misses. Another 5 of its slowest cases hadn't ended. No rate was checked for a precursor of Mo, Ru or Hf, on a native oxide, or for any precursor on a layer. The SiO₂ slab isn't in its lowest form. The values here count from the slab as it was prepared, unless they say otherwise.", "definitions": "Energies are electronic ones, in eV, with no zero-point term. A binding energy, a top and a reaction energy count from the surface and the molecule apart, and are negative where they lie lower. A reaction's top is its highest saddle, or what stands in for one, and its products may lie higher still. Its barrier is that top above the whole molecule's bound state, as it's given. No barrier was searched between that state and the gas or a path's start, so the desorption barrier is taken as the binding's size. A reaction's values are those of the site where its path was followed, and its product may lie lower at another. A table of the fastest reaction's rates takes each method's own fastest at each temperature. But on a layer each reaction's way in from the gas was followed too, and gives the top where it's the harder step. A layer's loss counts from the intact layer, with any co-reactant apart. It's that of one of the better-held molecules, so a weaker one may go sooner, and the last ones later. A method that has no value for it is given r²SCAN+rVV10's in the fates. Those and the uptakes are a freshly dosed layer's, before any co-reactant. A star marks what is bound to the surface, and ·H a molecule or ligand that has taken up a hydrogen.", "rates": {"about": "Rates are by transition-state theory, from each named method's energies on r²SCAN+rVV10's structures, with a value for each temperature. The spread is the range of the methods' logarithms. rev-vdW-DF2 and optB88-vdW are close kin, so their agreement shows little. Gases are ideal, with their translation, rigid rotation, symmetry number and spin. Calculated vibrations are r²SCAN+rVV10's harmonic ones, of the whole molecule and of the surface's light atoms that it engages. A small imaginary one counts as real, and any under 50 cm⁻¹ is raised to that. Estimated vibrations come from a rule of ours, which turns a gas's rigid motions into soft vibrations and is fitted to calculated ones, so their prefactors are only typical ones. On 919 calculated states, most of them outside that fit, it misses the free energy's thermal part by 12% on average (about 13-fold in a rate at 280 °C), and by far more with bulky ligands, so it's shifted to match a like calculated state where there is one. For a bulky precursor that is bonded or reacting on an insulator's layer, that shift instead comes from fits of ours to how tightly its structure is held, made on about 4,000 calculated states. With each face left out in turn, they miss those states' thermal part by 5% on average (about threefold in a rate at 250 °C). They're less sure in the most crowded states, and at a top that is no saddle. On a conductor's layer the same fits are used, and are less sure, since they were made on insulators. They're corrected there by half of their mean miss on the clean face, for that precursor or else for others. Every site is taken to cover 0.2 nm², to match the calculated one, to ignore its neighbours and to trap each molecule that strikes it while it's empty. Desorption follows from that by detailed balance. “At once” marks a constant over kT/h, about 10¹³ s⁻¹, where this theory fails and no spread is given. A reaction's rate is how fast an unreacted site is converted for good, if that were its only reaction. A product can fall back until its by-product leaves, or until a further step uses it up, which is assumed to take a second. Only the time that a site spends unreacted is counted, so a rate can exceed that step's. A layer's group that leaves as a molecule counts as lost only once it's in the gas. An H atom that splits off an arriving molecule on a metal is assumed not to return. The rate includes the wait for a molecule, so it can't exceed the collisions, and methods that all reach that limit may still differ on the barrier. Tunnelling, other conformers and a weakly bound molecule's free gliding are left out, so the spread isn't the whole error. These are single steps on an ideal face, and not rates of growth.", "celsius": [150, 250, 350], "pressures_Pa": {"precursor": 10, "inhibitor": 100, "co-reactant": 100}}, "surfaces": {"TiN(100)": {"is": "bare TiN(100)", "work_function_eV": {"r²SCAN+rVV10": 2.79}}, "SiO₂": {"is": "amorphous SiO₂ with 4.1 OH per nm²", "note": "This is one patch of 1.5 nm² of one glass, whose sites differ from each other and from other patches'. It has strained small rings, and hollows about 5 Å deep.", "slab's_band_edges_from_the_vacuum_eV": {"r²SCAN+rVV10": {"highest_filled": -8.15, "lowest_empty": -1.93}, "HSE06-D3(BJ)": {"highest_filled": -9.09, "lowest_empty": -1.75}}}}, "precursor_on_the_clean_surfaces": {"SiO₂": {"whole_molecule": {"held_by": "no bond or hydrogen bond, going by distances", "shortest_distances_Å": {"its Mo to the face's H": 2.83}, "bader_charge_of_the_bound_molecule_e": 0.12, "binding_energy_eV": {"r²SCAN+rVV10": -1.25, "rev-vdW-DF2": -1.07, "optB88-vdW": -1.46, "HSE06-D3(BJ)": -1.32, "ωB97M-V": -1.36, "spread": "0.39 eV (31%)"}, "vibrations": "calculated", "desorption": {"log10_prefactor_per_second_at_250_C": 18.4, "log10_rate_constant_per_second": {"r²SCAN+rVV10": [7.8, 9.5], "rev-vdW-DF2": [7.4, 9.5, 10.9], "optB88-vdW": [2.8, 5.8, 7.8], "HSE06-D3(BJ)": [7.1, 8.9], "ωB97M-V": [4.0, 6.8, 8.6]}}}, "fastest_reaction_by_r²SCAN+rVV10_at_250_C": {"equation": "O–H* + Mo(PhEt)₂ → O–Mo(PhEt)(PhEt·H)*", "doubts": ["Its top is the highest structure on the lowest way through all that DFT's search calculated, and may be no true saddle.", "Some of these results are doubtful; see the notes after them."], "sort": "addition of the face's O–H to its PhEt ligand and its Mo", "lengths_at_its_top_Å": {"O–H, parting": 2.18, "H–C, forming": 1.13, "Mo–O, forming": 3.33}, "bader_charge_of_the_gas's_atoms_at_its_end_e": 0.81, "vibrations": "calculated", "log10_prefactor_per_second_at_250_C": 12.7, "notes_on_the_results": {"doubts": ["An approximate top stands in for its transition state, so its rate is rough. By r²SCAN+rVV10 at 250 °C its product mostly falls back, so its rate rests on the assumed further step, and would be higher if that is quicker.", "Its reaction energy is that of a lower form of the product, to which no way was calculated."]}}, "other_reactions": [{"equation": "Mo(PhEt)₂ → Mo(PhEt)* + PhEt", "doubts": ["Some of these results are doubtful; see the notes after them."], "r²SCAN+rVV10": {"reaction_energy_with_the_by_product_in_the_gas_eV": 1.58}, "notes_on_the_results": {"doubts": ["Its top is a constrained structure, and no saddle."]}}]}}, "inhibitor_on_the_clean_surfaces": {"TiN(100)": {"cell": "1.16 nm², 104 atoms before the gas, 3×3 k-points and 540 eV", "whole_molecule": {"held_by": "2 bonds between its O and the face's Ti and 1 bond between its C and the face's Ti", "shortest_distances_Å": {"its O to the face's Ti": 1.99, "its C to the face's Ti": 2.27}, "its_most_stretched_bond": "C–O, by 14%", "bader_charge_of_the_bound_molecule_e": -1.17, "binding_energy_eV": {"r²SCAN+rVV10": -2.19, "rev-vdW-DF2": -1.7, "optB88-vdW": -1.95, "spread": "0.49 eV (22%)"}, "vibrations": "calculated", "desorption": {"log10_prefactor_per_second_at_250_C": 19.9, "log10_rate_constant_per_second": {"r²SCAN+rVV10": [-0.6, 2.7], "rev-vdW-DF2": [0.3, 4.1, 6.6], "optB88-vdW": [-2.6, 1.8, 4.7]}}}, "fastest_reaction_by_r²SCAN+rVV10_at_250_C": {"equation": "Hacac → acac* + H*, by O–H scission, with the H going to the face's N", "doubts": ["Some of these results are doubtful; see the notes after them."], "sort": "scission of its O–H bond at the face's N", "lengths_at_its_top_Å": {"O–H, parting": 1.14, "H–N, forming": 1.37}, "bader_charge_of_the_gas's_atoms_at_its_end_e": -0.5, "vibrations": "calculated", "log10_prefactor_per_second_at_250_C": 14.4, "notes_on_the_results": {"doubts": ["By r²SCAN+rVV10 at 250 °C its H could return within a second, so its rate holds only if that H is carried off."]}}, "other_reactions": [{"equation": "Hacac → C₅H₇O₂* + H*, by C–H scission, with the H going to the face's N", "notes_on_the_results": {"doubts": ["At 250 °C its product mostly falls back."]}}]}, "SiO₂": {"whole_molecule": {"held_by": "1 hydrogen bond between its O and the face's H", "shortest_distances_Å": {"its O to the face's H": 1.67}, "bader_charge_of_the_bound_molecule_e": 0.05, "binding_energy_eV": {"r²SCAN+rVV10": -1.15, "rev-vdW-DF2": -1.07, "optB88-vdW": -1.32, "HSE06-D3(BJ)": -1.18, "ωB97M-V": -1.15, "spread": "0.25 eV (22%)"}, "vibrations": "calculated", "desorption": {"log10_prefactor_per_second_at_250_C": 18.1, "log10_rate_constant_per_second": {"r²SCAN+rVV10": [5.5, 7.9, 9.5], "rev-vdW-DF2": [6.5, 8.7, 10.2], "optB88-vdW": [3.5, 6.3, 8.2], "HSE06-D3(BJ)": [7.6, 9.3], "ωB97M-V": [5.5, 7.9, 9.6]}}}, "fastest_reaction_by_r²SCAN+rVV10_at_250_C": {"equation": "OH* + Hacac → acac* + H₂O", "doubts": ["Some of these results are doubtful; see the notes after them."], "sort": "condensation of its O–H with the face's O–H group", "lengths_at_its_top_Å": {"O–H, parting": 1.37, "Si–O, parting": 1.82, "H–O, forming": 1.07, "Si–O, forming": 1.77}, "desorption_barrier_of_the_by_product_eV": {"r²SCAN+rVV10": 0.53, "rev-vdW-DF2": 0.36, "optB88-vdW": 0.45, "HSE06-D3(BJ)": 0.33, "ωB97M-V": 0.49, "spread": "0.20 eV (38%)"}, "vibrations": "calculated", "log10_prefactor_per_second_at_250_C": 11.8, "notes_on_the_results": {"doubts": ["A stretch of its way has no located saddle, and a higher one may lie there."]}}, "other_reactions": [{"equation": "Hacac → acac* + H*, by O–H scission, opening one of the face's Si–O bonds", "notes_on_the_results": {"doubts": ["At 250 °C its product mostly falls back."]}}]}}, "inhibitor_layers": {"TiN(100)": {"form": "a layer of C₅H₇O₂ from Hacac, held by O–Ti bonds (Hacac → C₅H₇O₂* + ½ H₂)", "doubts": ["Some of these results are doubtful; see the notes after them."], "molecules_in_the_cell": 6, "molecules_per_nm2": 3.4, "height_Å": 5.0, "bonds_to_the_face": {"O–Ti": {"for_each_molecule": 2.0, "mean_Å": 1.98}}, "share_of_the_face_hidden_from_above": 0.95, "widest_opening_from_above_Å": 0.7, "widest_opening_with_one_missing_Å": 2.2, "energy_of_adding_the_first_eV": {"r²SCAN+rVV10": -2.22, "rev-vdW-DF2": -1.87, "optB88-vdW": -2.12, "spread": "0.35 eV (16%)"}, "loss_by_H₂": {"equation": "C₅H₇O₂* + H₂ → Hacac + H*", "note": "In r²SCAN+rVV10 its top is crossed far faster than this, and the rate is set by the escape of what leaves.", "reaction_energy_with_the_by_product_adsorbed_eV": {"r²SCAN+rVV10": 0.97, "rev-vdW-DF2": 1.17, "optB88-vdW": 1.17, "spread": "0.20 eV (21%)"}, "reaction_energy_with_the_by_product_in_the_gas_eV": {"r²SCAN+rVV10": 2.23, "rev-vdW-DF2": 1.91, "optB88-vdW": 2.25, "spread": "0.34 eV (15%)"}, "vibrations": "calculated", "log10_rate_per_molecule_per_second": {"r²SCAN+rVV10": [-16.7, -11.6, -8.1], "rev-vdW-DF2": [-12.9, -9.2, -7.2], "optB88-vdW": [-16.9, -11.8, -8.3], "spread": [4.0, 2.6, 1.1]}}, "notes_on_the_results": {"doubts": ["The program warned of the cell with 3 molecules (density in vacuum).", "The program warned of the cell with 4 molecules (density in vacuum).", "The program warned of the cell with 5 molecules (density in vacuum).", "The program warned of the cell with 7 molecules (density in vacuum).", "The program warned of the layer with a hole (density in vacuum)."]}}, "SiO₂": {"doubts": ["Some of these results are doubtful; see the notes after them."], "molecules_in_the_cell": 1, "molecules_per_nm2": 0.7, "height_Å": 4.3, "bonds_to_the_face": {"O–Si": {"for_each_molecule": 2.0, "mean_Å": 1.82}}, "hydrogen_bonds": {"the face's O–H to its O": {"for_each_molecule": 1.0, "mean_Å": 1.97}}, "share_of_the_face_hidden_from_above": 0.24, "widest_opening_from_above_Å": 8.0, "face's_protons_left_in_the_cell": {"O–H": 7}, "energy_of_adding_the_first_eV": {"r²SCAN+rVV10": -1.19, "rev-vdW-DF2": -1.0, "optB88-vdW": -1.19, "HSE06-D3(BJ)": -1.16, "ωB97M-V": -1.25, "spread": "0.25 eV (21%)"}, "notes_on_the_results": {"doubts": ["By r²SCAN+rVV10 this form wouldn't be taken up in 100 s at 100 Pa and then stay for a second, between 100 and 300 °C, so the layer may not form.", "The layer that we call full hides 24% of the face, not counting the face's own groups, and has an opening 8.0 Å wide. One more molecule can be added, and only our criterion on its energy stops the layer there."]}}}, "precursor_on_a_full_layer": {"TiN(100)": {"cell": "1.78 nm², with 244 atoms in the slab and its layer, 2×2 k-points and a cutoff of 540 eV", "not_searched": ["The clean face's reaction Mo(PhEt)₂ → C₁₆H₁₉Mo* + H*, by C–H scission, with the H going to the face's N wasn't searched here.", "The products of scission of one of its C–H bonds on the face's metal atoms didn't keep their bonds as DFT relaxed them."], "whole_molecule": {"held_by": "no bond or hydrogen bond, going by distances", "shortest_distances_Å": {"its C to an inhibitor's H": 2.58}, "height_of_its_Mo_above_the_undisturbed_layer's_highest_heavy_atom_Å": 4.1, "bader_charge_of_the_bound_molecule_e": 0.0, "binding_energy_eV": {"r²SCAN+rVV10": -0.68, "rev-vdW-DF2": -0.59, "optB88-vdW": -0.89, "spread": "0.30 eV (44%)"}, "vibrations": "estimated", "desorption": {"log10_prefactor_per_second_at_250_C": 18.4, "log10_rate_constant_per_second": {"r²SCAN+rVV10": [11.7, 13.0, "at once"], "rev-vdW-DF2": [12.8, "at once", "at once"], "optB88-vdW": [9.2, 11.0, 12.2], "spread": [3.6, null, null]}}}}, "SiO₂": "It wasn't calculated, since this layer isn't shown to stay at any of these temperatures, by any of the methods."}, "precursor_on_a_layer_with_one_molecule_missing": {"TiN(100)": {"cell": "1.78 nm², with 230 atoms in the slab and its layer, 2×2 k-points and a cutoff of 540 eV", "not_searched": ["The clean face's reaction Mo(PhEt)₂ → C₁₆H₁₉Mo* + H*, by C–H scission, with the H going to the face's N wasn't searched here."], "whole_molecule": {"held_by": "no bond or hydrogen bond, going by distances", "shortest_distances_Å": {"its Mo to an inhibitor's H": 3.21}, "height_of_its_Mo_above_the_undisturbed_layer's_highest_heavy_atom_Å": 3.1, "bader_charge_of_the_bound_molecule_e": 0.01, "binding_energy_eV": {"r²SCAN+rVV10": -0.74, "rev-vdW-DF2": -0.62, "optB88-vdW": -0.95, "spread": "0.33 eV (45%)"}, "vibrations": "estimated", "desorption": {"log10_prefactor_per_second_at_250_C": 18.4, "log10_rate_constant_per_second": {"r²SCAN+rVV10": [11.0, 12.4, "at once"], "rev-vdW-DF2": [12.4, "at once", "at once"], "optB88-vdW": [8.4, 10.3, 11.6], "spread": [4.0, null, null]}}}, "fastest_reaction_by_r²SCAN+rVV10_at_250_C": {"equation": "Mo(PhEt)₂ → C₁₆H₁₉Mo* + H*, by C–H scission, on the face's metal atoms", "doubts": ["Some of these results are doubtful; see the notes after them."], "sort": "scission of one of its C–H bonds on the face's metal atoms", "lengths_at_its_top_Å": {"C–H, parting": 2.07}, "reaction_energy_eV": {"r²SCAN+rVV10": 0.78, "rev-vdW-DF2": 1.04, "optB88-vdW": 0.63, "spread": "0.41 eV (53%)"}, "vibrations": "estimated", "log10_prefactor_per_second_at_250_C": 12.6, "notes_on_the_results": {"doubts": ["By r²SCAN+rVV10 at 250 °C its H could return within a second, so its rate holds only if that H is carried off.", "Its product has a MoC₁₆H₁₉ with no bond to the face or the layer. Whether that would stay wasn't calculated.", "The single point of the reaction's top lies 0.11 eV below the run that made its structure, so the two are probably in different electronic states."]}}}, "SiO₂": "It wasn't calculated, since this layer isn't shown to stay at any of these temperatures, by any of the methods."}, "run_times": {"about": "Measured hours of all the calculations that this pair draws on, most of which other records share. A card is a GPU.", "programs": ["dft", "dft", "PET-MAD-S 1.6.0", "dft-python", "simple-dftd3 1.7"], "r²SCAN+rVV10": {"core_hours": 2504.16, "card_hours": 0.91}, "rev-vdW-DF2": {"core_hours": 178.32}, "optB88-vdW": {"core_hours": 234.45}, "HSE06-D3(BJ)": {"core_hours": 0.23, "card_hours": 0.14}, "ωB97M-V": {"core_hours": 0.67, "card_hours": 0.24}, "searches, and other runs": {"core_hours": 864.98, "card_hours": 0.3}}}